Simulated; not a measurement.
{"formula": "Ba2ScTaO6", "space_group": "Fm-3m", "property": "dielectric response", "method": {"name": "r²SCAN perturbation theory, at 0 K", "program": "dft", "known_error": "In our tests against measurements, in r²SCAN, electronic permittivities under 5, in transition metals' compounds, were typically 10% off (4 crystals), and static ones from 20 to 40 were 16% off (20, mostly measured at room temperature)."}, "notes": ["The indices and the reflectance, at normal incidence, hold well below the gap and above the vibrations, and the polarisability is by Clausius and Mossotti's relation.", "Tensors have x along a and y in the plane of a and b, and a Born tensor is that of the atom at its site's listed position, with a row for each direction of the field.", "The listed frequencies are harmonic, at Γ and transverse, with each degenerate set given once. Stability away from Γ wasn't calculated.", "The values leave out spin–orbit coupling.", "The remaining notes are on the crystal's structure and ground state.", "In a wide-gap oxide of Ti, V, Nb, Ta, Mo or W, the gap in r²SCAN is typically 0 to 15% below the measured edge of absorption, by our tests."], "caution": "Some of these results are doubtful; see the notes after them.", "structure": {"cell": {"a": 8.237}, "sites": [["Ba", "8c", 0.25, 0.25, 0.25], ["Sc", "4a", 0, 0, 0], ["Ta", "4b", 0.5, 0.5, 0.5], ["O", "24e", 0.2574, 0, 0]], "relaxed_in": "r²SCAN", "starting_structure": "a calculated one from the Materials Project"}, "values": {"static_permittivity": 38.4, "electronic_permittivity": 4.55, "ionic_permittivity": 33.9, "refractive_index": 2.13, "principal_refractive_indices": [2.134, 2.134, 2.134], "birefringence": 0.0, "reflectance_below_the_gap": 0.131, "electronic_polarisability_Å3_per_formula_unit": 18.1, "static_permittivity_tensor": [[38.4, 0, 0], [0, 38.4, 0], [0, 0, 38.4]], "electronic_permittivity_tensor": [[4.55, 0, 0], [0, 4.55, 0], [0, 0, 4.55]], "born_charges_e": [{"site": "Ba", "mean": 2.74}, {"site": "Sc", "mean": 4.85}, {"site": "Ta", "mean": 6.84}, {"site": "O", "mean": -2.86, "tensor": [[-4.59, 0, 0], [0, -2.0, 0], [0, 0, -2.0]]}], "infrared_active_frequencies_cm-1": [127, 215, 316, 520], "permittivity_that_each_adds": [9.56, 22.8, 0.15, 1.35], "other_optical_frequencies_cm-1": [112, 116, 244, 405, 537, 812], "highest_polar_longitudinal_frequency_cm-1": 693}, "ground_state": {"method": "r²SCAN", "program": "dft", "energy_above_hull_meV_per_atom": 0, "magnetic_order": "none"}, "notes_on_the_results": {"notes": ["The k-mesh may be coarse for the vibrations. It wasn't refined further, since a small error in their forces would change the static permittivity by under 4%.", "Of the 33.9 that the ions add to the mean permittivity, 22.8 comes from the vibration at 215 cm⁻¹ (kinetic energy 60% O, 22% Ta and 16% Sc) and 9.56 from that at 127 cm⁻¹ (53% Ba, 23% Ta and 22% O). The polar vibrations' mean frequency, weighted by what each adds and taken over inverse squares, is 176 cm⁻¹.", "The lowest optical vibration's kinetic energy is 100% O, and the highest one's 100% O.", "The structure's symmetry forbids piezoelectricity."]}, "run_times": {"this_property": ["r²SCAN DFPT Γ-point phonons, permittivity and Born charges with their ground state (10 atoms, 4×4×4 k-mesh, further k-points of its own for the field's response): 33 s on 4 vCPUs (AMD EPYC)."]}}